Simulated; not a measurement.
{"material": "amorphous Si₀.₈Al₀.₂O₁.₆₃N₀.₁₈ on Si", "family": "amorphous insulators on silicon, germanium and other cubic channels", "design": {"channel": "Si", "host": "Si", "guest": "Al", "share": 0.2, "nitrogen": 0.1}, "what": "one periodic stack of amorphous Si₀.₈Al₀.₂O₁.₆₃N₀.₁₈ and Si(001), with two interfaces", "formula": "Al9N9O88Si124", "method": "A stack is periodic, with two abrupt interfaces on Si(001), and has no native oxide, interlayer, hydrogen or fixed charge. The insulator has just enough extra anions to take the electrons of the faces' cut bonds. The insulator was melted and quenched between the faces by the learned potential PET-MAD, with every mass set to 25 u, under restraints that keep the channel whole, its back bonds free of anions, the anions apart and the film unpolarised. Then r²SCAN relaxed it for up to about eight steps at one k-point, with the channel's inner planes held, and lined up the two sides by the potentials at their atoms. The insulator's edges are medians over 6 cells of the glass alone, which PET-MAD quenched and r²SCAN relaxed. They are from PBE0 with 1/ε∞ of exact exchange, in one snapshot of PET-MAD's zero-point and 300 K vibrations. The channel's edges are HSE06's at r²SCAN's lattice, with the valence edge raised as spin–orbit coupling raises r²SCAN's. The code is our DFT code, but for the channel's lattice and spin–orbit shift and the glass's ε∞, which are VASP's.", "check_against_measurements": {"summary": "This method failed its check, against internal photoemission from one group on 12 channels and photoemission from seven groups on silicon. Between channels, a change in the insulator's conduction edge over the channel's valence edge was 0.68 eV off (root mean square), where 0.5 was allowed and predicting no change gives 0.70. A change of insulator was 0.69 eV off for electrons, against 0.64, and 0.87 for holes, against 0.92. Without silica, both were about twice as far off as predicting no change. Against internal photoemission, the conduction edges of insulators other than silica lay 0.5 eV too low on silicon, on average, and 0.5 eV too high on germanium. Barriers for holes were 0.7 eV too high on average, and Al₂O₃'s and HfO₂'s on silicon 0.9 to 2.3 eV too high. Nine of the alloy channels weren't compared, SiGe among them. The channel's gap, which the barrier for electrons subtracts, is unchecked, as are the density, the permittivity and the bonds.", "properties": {}}, "caveats": ["The potential feels no long-range field, and it sets where the ions near the interface end up, and so the interface's dipole. Melting eight pairs again in r²SCAN moved their mean barriers by up to 0.7 eV, and the standard errors leave that out.", "A stack has a gap if r²SCAN gives it over 0.3 eV at its one k-point. The others are averaged in, and the mean is unsound if they are the majority.", "By our own rule, a cell is partly crystallised if its cations' strongest Bragg peak is over half a perfect crystal's. Glassy ones have 0.15 to 0.4 of it, and some lie between.", "The hybrid's gaps of these glasses can miss those of real films by about 2 eV either way. Silica's is 9.9 eV against a measured 8.9 (Afanas'ev and Stesmans, 2000)."], "against_photoemission": "This very pair wasn't compared. In the check's SiO₂ on Si, the insulator's conduction edge over the channel's valence edge is 0.11 eV below the median of 3 series of measurements (whose values span 0.2 eV), and the barrier for holes is 1.13 eV above the median of 5 series of measurements (whose values span 0.5 eV). Nitrogen moves the valence edge, and this design may miss by another amount.", "this_stack": {"electron_barrier_ev": 3.929, "hole_barrier_ev": 3.179, "r2scan_gap_at_one_k_point_ev": 0.097}, "mean_of_all_stacks": {"electron_barrier_ev": 2.473, "hole_barrier_ev": 4.635, "percent_with_a_gap": 70.0}, "partly_crystallised": false, "strongest_bragg_peak_of_the_cations": 0.257, "mean_atom_of_the_channel_faces": {"bonds_to_insulator_anions": 2.0, "bonds_to_insulator_cations": 0.0, "bonds_along_the_face": 0.0, "share_with_under_four_bonds": 0.062}, "largest_force_left_ev_angstrom": 0.032, "quench_ps": 13.8, "structure_from_learned_potential": {"lattice_angstrom": [[10.88, 0.0, 0.0], [0.0, 10.88, 0.0], [0.0, 0.0, 31.144]], "sites_fractional": [["Si", 0.9844, 0.9729, 0.428], ["Si", 0.2648, 0.2672, 0.4362], ["Si", 0.0225, 0.5132, 0.4321], ["Si", 0.2247, 0.7321, 0.4337], ["Si", 0.5024, 0.0232, 0.4378], ["Si", 0.7313, 0.2076, 0.4429], ["Si", 0.4784, 0.4706, 0.441], ["Si", 0.765, 0.7804, 0.4444], ["Si", 0.1264, 0.3698, 0.3901], ["Si", 0.3708, 0.1289, 0.3914], ["Si", 0.1282, 0.8704, 0.3872], ["Si", 0.3801, 0.6212, 0.3962], ["Si", 0.6302, 0.3686, 0.3993], ["Si", 0.869, 0.1207, 0.3917], ["Si", 0.6176, 0.8747, 0.3971], ["Si", 0.8619, 0.6228, 0.398], ["Si", 0.9956, 0.2475, 0.3491], ["Si", 0.2524, 0.001, 0.3478], ["Si", 0.992, 0.7417, 0.3497], ["Si", 0.2527, 0.5009, 0.3496], ["Si", 0.5033, 0.2527, 0.3508], ["Si", 0.7431, 0.9946, 0.3496], ["Si", 0.4988, 0.7496, 0.3514], ["Si", 0.747, 0.4958, 0.3521], ["Si", 0.125, 0.125, 0.3057], ["Si", 0.375, 0.375, 0.3057], ["Si", 0.125, 0.625, 0.3057], ["Si", 0.375, 0.875, 0.3057], ["Si", 0.625, 0.125, 0.3057], ["Si", 0.875, 0.375, 0.3057], ["Si", 0.625, 0.625, 0.3057], ["Si", 0.875, 0.875, 0.3057], ["Si", 0.0, 0.0, 0.262], ["Si", 0.25, 0.25, 0.262], ["Si", 0.0, 0.5, 0.262], ["Si", 0.25, 0.75, 0.262], ["Si", 0.5, 0.0, 0.262], ["Si", 0.75, 0.25, 0.262], ["Si", 0.5, 0.5, 0.262], ["Si", 0.75, 0.75, 0.262], ["Si", 0.125, 0.375, 0.2183], ["Si", 0.375, 0.125, 0.2183], ["Si", 0.125, 0.875, 0.2183], ["Si", 0.375, 0.625, 0.2183], ["Si", 0.625, 0.375, 0.2183], ["Si", 0.875, 0.125, 0.2183], ["Si", 0.625, 0.875, 0.2183], ["Si", 0.875, 0.625, 0.2183], ["Si", 0.0, 0.25, 0.1747], ["Si", 0.25, 0.0, 0.1747], ["Si", 0.0, 0.75, 0.1747], ["Si", 0.25, 0.5, 0.1747], ["Si", 0.5, 0.25, 0.1747], ["Si", 0.75, 0.0, 0.1747], ["Si", 0.5, 0.75, 0.1747], ["Si", 0.75, 0.5, 0.1747], ["Si", 0.125, 0.125, 0.131], ["Si", 0.375, 0.375, 0.131], ["Si", 0.125, 0.625, 0.131], ["Si", 0.375, 0.875, 0.131], ["Si", 0.625, 0.125, 0.131], ["Si", 0.875, 0.375, 0.131], ["Si", 0.625, 0.625, 0.131], ["Si", 0.875, 0.875, 0.131], ["Si", 0.9993, 0.0053, 0.0865], ["Si", 0.2508, 0.249, 0.0885], ["Si", 0.9944, 0.5083, 0.0852], ["Si", 0.2434, 0.7558, 0.0847], ["Si", 0.5005, 0.0022, 0.088], ["Si", 0.7388, 0.2587, 0.0885], ["Si", 0.493, 0.5077, 0.0869], ["Si", 0.7549, 0.7434, 0.086], ["Si", 0.1339, 0.3861, 0.0474], ["Si", 0.3841, 0.1359, 0.0439], ["Si", 0.1308, 0.8975, 0.0385], ["Si", 0.359, 0.6193, 0.0417], ["Si", 0.6198, 0.3857, 0.0432], ["Si", 0.8517, 0.1236, 0.0473], ["Si", 0.6176, 0.8638, 0.0472], ["Si", 0.8799, 0.6342, 0.0341], ["Si", 0.0048, 0.2397, 0.0186], ["Si", 0.2949, 0.0016, 0.9952], ["Si", 0.9844, 0.8047, 0.993], ["Si", 0.2558, 0.4731, 0.9855], ["Si", 0.4785, 0.2821, 0.9984], ["Si", 0.7482, 0.9743, 0.0039], ["Si", 0.4712, 0.767, 0.0018], ["Si", 0.7436, 0.4972, 0.9951], ["O", 0.9799, 0.0346, 0.9104], ["O", 0.277, 0.5918, 0.9524], ["N", 0.9164, 0.2193, 0.7661], ["O", 0.4297, 0.8884, 0.8671], ["Al", 0.4664, 0.8087, 0.5938], ["O", 0.7573, 0.904, 0.6574], ["O", 0.2779, 0.5508, 0.7608], ["Al", 0.7569, 0.8629, 0.5416], ["O", 0.3044, 0.8949, 0.7088], ["O", 0.5101, 0.0172, 0.7214], ["O", 0.6557, 0.6728, 0.8849], ["O", 0.5807, 0.0723, 0.887], ["Al", 0.2945, 0.7244, 0.7195], ["N", 0.9994, 0.816, 0.8622], ["O", 0.5267, 0.5286, 0.4871], ["Si", 0.4588, 0.5176, 0.5338], ["Al", 0.3655, 0.3138, 0.5833], ["Si", 0.0431, 0.496, 0.524], ["O", 0.6651, 0.0182, 0.9636], ["O", 0.1044, 0.3894, 0.7647], ["O", 0.114, 0.6328, 0.4393], ["Si", 0.5026, 0.533, 0.6227], ["Si", 0.2875, 0.8464, 0.8562], ["O", 0.7096, 0.2444, 0.6438], ["O", 0.6835, 0.1425, 0.7574], ["O", 0.4601, 0.6709, 0.6227], ["Si", 0.4833, 0.023, 0.8512], ["O", 0.7849, 0.235, 0.5695], ["Si", 0.6223, 0.478, 0.7136], ["Si", 0.2658, 0.4773, 0.6653], ["O", 0.9156, 0.7856, 0.7017], ["Al", 0.8544, 0.2845, 0.6256], ["O", 0.5526, 0.0033, 0.8061], ["Si", 0.9037, 0.8577, 0.822], ["O", 0.6705, 0.6167, 0.7256], ["O", 0.2266, 0.2333, 0.5835], ["O", 0.7294, 0.3408, 0.8064], ["Si", 0.8124, 0.4318, 0.8353], ["O", 0.8979, 0.0003, 0.8069], ["O", 0.642, 0.0589, 0.5921], ["O", 0.4168, 0.9771, 0.4786], ["Si", 0.6305, 0.128, 0.9312], ["Si", 0.014, 0.4847, 0.6177], ["Si", 0.9929, 0.7145, 0.5689], ["Al", 0.2221, 0.9467, 0.7593], ["Si", 0.8081, 0.8906, 0.7044], ["Si", 0.9455, 0.0624, 0.7613], ["O", 0.5129, 0.2575, 0.5902], ["O", 0.139, 0.4064, 0.962], ["O", 0.7586, 0.2016, 0.9235], ["O", 0.7891, 0.5745, 0.8238], ["Al", 0.096, 0.4307, 0.9087], ["O", 0.0105, 0.633, 0.6121], ["Si", 0.053, 0.9025, 0.9022], ["Si", 0.2852, 0.1861, 0.8062], ["N", 0.3577, 0.1246, 0.8541], ["Si", 0.079, 0.2517, 0.5791], ["N", 0.3718, 0.3669, 0.4458], ["N", 0.1997, 0.9432, 0.888], ["N", 0.0432, 0.4071, 0.5684], ["O", 0.3442, 0.3171, 0.788], ["O", 0.1365, 0.2133, 0.8163], ["O", 0.3696, 0.4031, 0.5377], ["O", 0.1656, 0.1919, 0.9021], ["O", 0.7222, 0.3705, 0.7252], ["Si", 0.3572, 0.4189, 0.7503], ["Si", 0.037, 0.1642, 0.9249], ["O", 0.6273, 0.8314, 0.5765], ["O", 0.3755, 0.3806, 0.982], ["O", 0.3794, 0.6488, 0.5406], ["O", 0.2025, 0.1988, 0.4778], ["N", 0.4833, 0.9045, 0.6431], ["Si", 0.698, 0.6897, 0.8359], ["O", 0.8117, 0.2261, 0.4862], ["Si", 0.8543, 0.1502, 0.5306], ["O", 0.0092, 0.5585, 0.8993], ["O", 0.6515, 0.5396, 0.9561], ["O", 0.8928, 0.8182, 0.5683], ["Si", 0.4476, 0.9081, 0.6937], ["O", 0.3054, 0.083, 0.7712], ["Si", 0.6139, 0.0105, 0.7584], ["O", 0.3753, 0.8773, 0.9914], ["O", 0.3694, 0.4441, 0.6257], ["O", 0.8866, 0.4367, 0.6365], ["Si", 0.8239, 0.3331, 0.9228], ["Si", 0.5725, 0.6267, 0.9237], ["Si", 0.0075, 0.7353, 0.738], ["O", 0.2537, 0.7861, 0.486], ["O", 0.0529, 0.0103, 0.4718], ["O", 0.1323, 0.4479, 0.6471], ["O", 0.8022, 0.0144, 0.5264], ["O", 0.9536, 0.3826, 0.8296], ["O", 0.614, 0.1154, 0.4531], ["Si", 0.6451, 0.2005, 0.6], ["Si", 0.1252, 0.5346, 0.7699], ["O", 0.4703, 0.7633, 0.7257], ["Si", 0.1302, 0.0933, 0.5051], ["O", 0.1386, 0.7572, 0.558], ["O", 0.8844, 0.8697, 0.4402], ["O", 0.4566, 0.564, 0.899], ["O", 0.8331, 0.395, 0.9699], ["Si", 0.3088, 0.5765, 0.9012], ["O", 0.9386, 0.7722, 0.7817], ["O", 0.048, 0.1627, 0.9766], ["O", 0.8606, 0.889, 0.9868], ["O", 0.2811, 0.6175, 0.679], ["O", 0.7654, 0.8205, 0.8357], ["O", 0.3632, 0.8826, 0.5558], ["O", 0.3122, 0.0704, 0.9483], ["O", 0.0975, 0.596, 0.8143], ["O", 0.7253, 0.7782, 0.4934], ["O", 0.9981, 0.2162, 0.6206], ["O", 0.5842, 0.4842, 0.6628], ["Si", 0.2383, 0.6849, 0.5287], ["O", 0.2627, 0.8555, 0.8062], ["O", 0.8669, 0.0194, 0.7199], ["O", 0.1799, 0.5555, 0.5149], ["O", 0.2363, 0.4614, 0.8818], ["O", 0.9559, 0.6152, 0.5314], ["O", 0.1498, 0.7805, 0.7397], ["O", 0.2531, 0.7026, 0.8754], ["O", 0.9699, 0.2963, 0.9114], ["Al", 0.0659, 0.6606, 0.8625], ["O", 0.9998, 0.4406, 0.4777], ["Si", 0.7622, 0.268, 0.7617], ["N", 0.6898, 0.871, 0.7432], ["O", 0.5559, 0.5096, 0.5742], ["Si", 0.0276, 0.2964, 0.7946], ["Al", 0.639, 0.9322, 0.6237], ["Si", 0.3094, 0.9444, 0.5139], ["O", 0.5266, 0.7366, 0.9543], ["O", 0.5377, 0.2228, 0.9547], ["O", 0.0318, 0.5886, 0.7336], ["O", 0.4998, 0.4558, 0.7432], ["O", 0.3025, 0.3814, 0.7035], ["O", 0.0495, 0.8161, 0.9458], ["Si", 0.2679, 0.0826, 0.8977], ["N", 0.0194, 0.1602, 0.5372], ["Si", 0.6074, 0.7354, 0.7489], ["O", 0.7715, 0.4163, 0.8852], ["O", 0.5901, 0.698, 0.7995], ["O", 0.0815, 0.0188, 0.7536]]}, "structure_after_r2scan": {"lattice_angstrom": [[10.88, 0.0, 0.0], [0.0, 10.88, 0.0], [0.0, 0.0, 31.144]], "sites_fractional": [["Si", 0.9862, 0.9735, 0.4279], ["Si", 0.2677, 0.267, 0.4372], ["Si", 0.0254, 0.5134, 0.433], ["Si", 0.2262, 0.7321, 0.4339], ["Si", 0.5061, 0.0229, 0.4382], ["Si", 0.7344, 0.2064, 0.4431], ["Si", 0.4823, 0.4731, 0.4408], ["Si", 0.7689, 0.7807, 0.4445], ["Si", 0.1277, 0.3703, 0.3904], ["Si", 0.3747, 0.1279, 0.3913], ["Si", 0.1303, 0.8714, 0.3872], ["Si", 0.381, 0.623, 0.396], ["Si", 0.6339, 0.3675, 0.3991], ["Si", 0.8704, 0.1212, 0.3916], ["Si", 0.6204, 0.8748, 0.3972], ["Si", 0.8651, 0.6229, 0.398], ["Si", 0.997, 0.2481, 0.3492], ["Si", 0.2536, 0.0023, 0.3479], ["Si", 0.9937, 0.7425, 0.3499], ["Si", 0.2535, 0.5014, 0.3501], ["Si", 0.5049, 0.2535, 0.3511], ["Si", 0.7442, 0.9955, 0.3498], ["Si", 0.5001, 0.7506, 0.3512], ["Si", 0.7484, 0.4967, 0.352], ["Si", 0.125, 0.125, 0.3057], ["Si", 0.375, 0.375, 0.3057], ["Si", 0.125, 0.625, 0.3057], ["Si", 0.375, 0.875, 0.3057], ["Si", 0.625, 0.125, 0.3057], ["Si", 0.875, 0.375, 0.3057], ["Si", 0.625, 0.625, 0.3057], ["Si", 0.875, 0.875, 0.3057], ["Si", 0.0, 0.0, 0.262], ["Si", 0.25, 0.25, 0.262], ["Si", 0.0, 0.5, 0.262], ["Si", 0.25, 0.75, 0.262], ["Si", 0.5, 0.0, 0.262], ["Si", 0.75, 0.25, 0.262], ["Si", 0.5, 0.5, 0.262], ["Si", 0.75, 0.75, 0.262], ["Si", 0.125, 0.375, 0.2183], ["Si", 0.375, 0.125, 0.2183], ["Si", 0.125, 0.875, 0.2183], ["Si", 0.375, 0.625, 0.2183], ["Si", 0.625, 0.375, 0.2183], ["Si", 0.875, 0.125, 0.2183], ["Si", 0.625, 0.875, 0.2183], ["Si", 0.875, 0.625, 0.2183], ["Si", 0.0, 0.25, 0.1747], ["Si", 0.25, 0.0, 0.1747], ["Si", 0.0, 0.75, 0.1747], ["Si", 0.25, 0.5, 0.1747], ["Si", 0.5, 0.25, 0.1747], ["Si", 0.75, 0.0, 0.1747], ["Si", 0.5, 0.75, 0.1747], ["Si", 0.75, 0.5, 0.1747], ["Si", 0.125, 0.125, 0.131], ["Si", 0.375, 0.375, 0.131], ["Si", 0.125, 0.625, 0.131], ["Si", 0.375, 0.875, 0.131], ["Si", 0.625, 0.125, 0.131], ["Si", 0.875, 0.375, 0.131], ["Si", 0.625, 0.625, 0.131], ["Si", 0.875, 0.875, 0.131], ["Si", 0.0013, 0.0028, 0.0867], ["Si", 0.2512, 0.2479, 0.0885], ["Si", 0.9959, 0.5058, 0.0856], ["Si", 0.2467, 0.7537, 0.0847], ["Si", 0.5009, 0.0017, 0.0882], ["Si", 0.7416, 0.2564, 0.0888], ["Si", 0.495, 0.5058, 0.0867], ["Si", 0.7561, 0.742, 0.0861], ["Si", 0.1358, 0.3858, 0.0472], ["Si", 0.3847, 0.1343, 0.0439], ["Si", 0.1328, 0.8942, 0.0386], ["Si", 0.3632, 0.6182, 0.0408], ["Si", 0.6226, 0.3822, 0.0435], ["Si", 0.8552, 0.1223, 0.0471], ["Si", 0.6192, 0.864, 0.048], ["Si", 0.8821, 0.6313, 0.0339], ["Si", 0.0105, 0.237, 0.0186], ["Si", 0.2977, 0.9974, 0.9956], ["Si", 0.9858, 0.8022, 0.9938], ["Si", 0.2596, 0.4728, 0.9877], ["Si", 0.4814, 0.2795, 0.9987], ["Si", 0.7513, 0.9729, 0.005], ["Si", 0.4767, 0.7663, 0.0021], ["Si", 0.7475, 0.4918, 0.9954], ["O", 0.9852, 0.0289, 0.9114], ["O", 0.2806, 0.5903, 0.9531], ["N", 0.9235, 0.2114, 0.7659], ["O", 0.4348, 0.8825, 0.8675], ["Al", 0.4717, 0.8062, 0.5935], ["O", 0.7597, 0.8856, 0.6584], ["O", 0.2867, 0.5428, 0.7606], ["Al", 0.7624, 0.8622, 0.5416], ["O", 0.3129, 0.8869, 0.7094], ["O", 0.5189, 0.009, 0.7218], ["O", 0.6631, 0.6668, 0.8854], ["O", 0.5839, 0.0667, 0.888], ["Al", 0.304, 0.716, 0.7201], ["N", 0.0065, 0.8098, 0.8623], ["O", 0.5327, 0.5258, 0.4869], ["Si", 0.4662, 0.5141, 0.5339], ["Al", 0.3746, 0.3079, 0.5826], ["Si", 0.0489, 0.4947, 0.5243], ["O", 0.6672, 0.0163, 0.965], ["O", 0.1128, 0.3815, 0.7647], ["O", 0.1164, 0.6326, 0.4404], ["Si", 0.5108, 0.5293, 0.6224], ["Si", 0.2924, 0.8412, 0.8566], ["O", 0.7171, 0.2482, 0.6434], ["O", 0.6902, 0.1356, 0.7579], ["O", 0.4665, 0.6664, 0.6211], ["Si", 0.4885, 0.0169, 0.8514], ["O", 0.7924, 0.2336, 0.5692], ["Si", 0.6306, 0.4718, 0.7134], ["Si", 0.2761, 0.471, 0.6649], ["O", 0.9243, 0.7786, 0.7025], ["Al", 0.8623, 0.2858, 0.6254], ["O", 0.5594, 0.997, 0.8067], ["Si", 0.9113, 0.8496, 0.8217], ["O", 0.6792, 0.6096, 0.7266], ["O", 0.2337, 0.2303, 0.5829], ["O", 0.7366, 0.3327, 0.8065], ["Si", 0.8196, 0.4244, 0.8351], ["O", 0.9048, 0.9916, 0.806], ["O", 0.6623, 0.0546, 0.5955], ["O", 0.4216, 0.9745, 0.4785], ["Si", 0.6334, 0.1246, 0.9318], ["Si", 0.0226, 0.4844, 0.618], ["Si", 0.9991, 0.7137, 0.569], ["Al", 0.2288, 0.9387, 0.759], ["Si", 0.8147, 0.8812, 0.705], ["Si", 0.9521, 0.0544, 0.7604], ["O", 0.5214, 0.2475, 0.5887], ["O", 0.1447, 0.4043, 0.9625], ["O", 0.7619, 0.1972, 0.9241], ["O", 0.7953, 0.5672, 0.8238], ["Al", 0.1033, 0.4264, 0.9093], ["O", 0.0186, 0.6326, 0.6122], ["Si", 0.0579, 0.8965, 0.9026], ["Si", 0.2914, 0.1786, 0.8058], ["N", 0.3623, 0.1176, 0.854], ["Si", 0.0859, 0.2504, 0.5792], ["N", 0.3726, 0.3714, 0.4429], ["N", 0.2049, 0.9375, 0.8887], ["N", 0.0497, 0.4059, 0.5687], ["O", 0.3522, 0.3092, 0.7875], ["O", 0.143, 0.2055, 0.8162], ["O", 0.3791, 0.3977, 0.5369], ["O", 0.17, 0.187, 0.9022], ["O", 0.73, 0.3639, 0.7252], ["Si", 0.3653, 0.4108, 0.7497], ["Si", 0.0423, 0.1589, 0.9254], ["O", 0.6316, 0.83, 0.576], ["O", 0.3799, 0.3794, 0.9832], ["O", 0.3858, 0.6445, 0.54], ["O", 0.2122, 0.2001, 0.4797], ["N", 0.4886, 0.9008, 0.6429], ["Si", 0.7047, 0.6826, 0.8362], ["O", 0.8156, 0.2257, 0.4862], ["Si", 0.8608, 0.1486, 0.5303], ["O", 0.0156, 0.5525, 0.8987], ["O", 0.6554, 0.5335, 0.9565], ["O", 0.8987, 0.8175, 0.5682], ["Si", 0.4551, 0.9015, 0.6938], ["O", 0.3114, 0.0752, 0.771], ["Si", 0.6218, 0.003, 0.7591], ["O", 0.3789, 0.8739, 0.9904], ["O", 0.3792, 0.4379, 0.6253], ["O", 0.8957, 0.4367, 0.6371], ["Si", 0.8292, 0.3276, 0.9231], ["Si", 0.5788, 0.6234, 0.9242], ["Si", 0.0163, 0.7269, 0.7383], ["O", 0.2594, 0.784, 0.4857], ["O", 0.0574, 0.0152, 0.4704], ["O", 0.1417, 0.4461, 0.6467], ["O", 0.8078, 0.0131, 0.5253], ["O", 0.9607, 0.3752, 0.8294], ["O", 0.6149, 0.1178, 0.4538], ["Si", 0.6556, 0.1972, 0.6001], ["Si", 0.1341, 0.5266, 0.7699], ["O", 0.4792, 0.756, 0.7258], ["Si", 0.1357, 0.0928, 0.505], ["O", 0.1449, 0.7551, 0.5576], ["O", 0.8884, 0.8698, 0.4414], ["O", 0.4617, 0.5622, 0.9003], ["O", 0.837, 0.389, 0.9706], ["Si", 0.3139, 0.5731, 0.9023], ["O", 0.948, 0.7615, 0.7824], ["O", 0.0547, 0.1585, 0.9773], ["O", 0.862, 0.8864, 0.9875], ["O", 0.295, 0.6101, 0.6793], ["O", 0.7732, 0.8126, 0.8358], ["O", 0.3679, 0.8788, 0.5553], ["O", 0.3148, 0.0669, 0.9489], ["O", 0.1084, 0.5873, 0.8145], ["O", 0.7286, 0.7769, 0.4935], ["O", 0.0049, 0.2153, 0.6207], ["O", 0.5922, 0.4823, 0.6627], ["Si", 0.2447, 0.6818, 0.5289], ["O", 0.2683, 0.8499, 0.8065], ["O", 0.8723, 0.0122, 0.719], ["O", 0.186, 0.5529, 0.5148], ["O", 0.2441, 0.4561, 0.8831], ["O", 0.962, 0.6139, 0.5317], ["O", 0.1589, 0.7712, 0.74], ["O", 0.2578, 0.698, 0.8759], ["O", 0.9748, 0.2907, 0.9125], ["Al", 0.0731, 0.6541, 0.862], ["O", 0.0043, 0.4396, 0.4781], ["Si", 0.7697, 0.2606, 0.7616], ["N", 0.6985, 0.8633, 0.7446], ["O", 0.5644, 0.5045, 0.5738], ["Si", 0.0347, 0.2888, 0.7942], ["Al", 0.6455, 0.9247, 0.6245], ["Si", 0.3132, 0.9392, 0.5132], ["O", 0.537, 0.734, 0.9555], ["O", 0.5403, 0.2199, 0.955], ["O", 0.0396, 0.58, 0.7338], ["O", 0.5077, 0.4483, 0.7427], ["O", 0.3102, 0.3735, 0.7028], ["O", 0.0514, 0.8114, 0.9466], ["Si", 0.272, 0.0776, 0.8978], ["N", 0.0254, 0.1593, 0.5372], ["Si", 0.6154, 0.7281, 0.7495], ["O", 0.7789, 0.4105, 0.8852], ["O", 0.5957, 0.691, 0.8002], ["O", 0.0876, 0.0088, 0.7529]]}, "definitions": "The barrier for holes is the channel's valence edge less the insulator's, and that for electrons is the insulator's conduction edge less the channel's. By our own rule, the glass's valence edge passes over one filled level for every 20 anions, which in oxides usually puts it 0.2 to 0.7 eV under the highest, and with nitrogen can put it further. Its conduction edge passes over up to as many empty levels that are spread over fewer than ten atoms.", "run_times": ["r²SCAN and HSE06 on the channel's crystal in our DFT code (8 atoms): 26 s on 16 vCPUs (Intel Xeon).", "melt, quench and vibrations of the glass with PET-MAD, 6 runs (118 atoms): 1,769 to 3,896 s each on 4 vCPUs (AMD EPYC).", "r²SCAN relaxation of the glass in our DFT code, 6 runs (118 atoms): 90 to 330 s each on 16 vCPUs (AMD EPYC, Intel Xeon).", "levels of the glass in our DFT code, once with HSE06 and twice with dielectric-dependent PBE0, 6 runs (118 atoms): 316 to 517 s each on 16 vCPUs (AMD EPYC, Intel Xeon).", "melt and quench of the insulator on the channel with PET-MAD, 10 runs (230 atoms): 725 to 2,435 s each on 16 vCPUs (AMD EPYC, Intel Xeon).", "r²SCAN relaxation of the stack in our DFT code, 10 runs (230 atoms): 110 to 191 s each on 16 vCPUs (AMD EPYC, Intel Xeon)."]}